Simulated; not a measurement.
{"formula": "BaH2", "space_group": "Pnma", "property": "relaxed structure and ground state", "method": {"name": "LAK", "program": "VASP 6.6.1", "in_general": "The crystal is relaxed with density functional theory in VASP, a plane-wave PAW code, using LAK, a meta-GGA functional, with spin. DFT starts from a learned potential's guess (PET-MAD or PET-OMat) where that lies near the starting structure, and from the starting structure too where the guess goes far. A few collinear magnetic orders are tried wherever a moment survives, and the relaxation keeps the starting symmetry unless such an order lowers it. All this is at 0 K, for perfectly ordered crystals, without zero-point energy, spin–orbit coupling, a Hubbard U or long-range dispersion forces. VASP gives the energies, forces and stresses, and our own optimiser moves the atoms and the cell, with the stress corrected for the finite cutoff."}, "values": {"volume_Å3_per_atom": 19.07, "density_g_per_cm3": 4.04, "formation_energy_eV_per_atom": -0.658, "band_gap_eV": 3.54, "least_direct_gap_eV": 4.03, "magnetic_order": "none"}, "structure": {"cell": {"a": 6.896, "b": 4.171, "c": 7.956}, "sites": [["Ba", "4c", 0.2396, 0.25, 0.1139], ["H", "4c", 0.3556, 0.25, 0.4288], ["H", "4c", 0.4707, 0.25, 0.8232]], "relaxed_in": "LAK", "starting_structure": "a measured one from the Crystallography Open Database", "before_relaxation": {"space_group": "Pnma", "cell": {"a": 6.792, "b": 4.168, "c": 7.858}, "sites": [["Ba", "4c", 0.2397, 0.25, 0.1114], ["H", "4c", 0.354, 0.25, 0.4135], ["H", "4c", 0.457, 0.25, 0.826]]}}, "measured": ["Measured at an unlisted temperature: a = 6.792 Å, b = 4.168 Å and c = 7.858 Å (Zeitschrift für Kristallographie 209, 458, 1994; COD 8103886). The relaxed volume is 2.9% larger. In the measured cell, the relaxed fractional coordinates put every atom but H within 0.02 Å of its measured place, and every H within 0.13 Å. A measured place of H is often rough, above all where it was found with X-rays, which hardly see H and put it too near the atom that it is bonded to."], "notes_on_the_results": {"notes": ["Relaxed BaH₂: space group Pnma, 12 atoms in the primitive cell, 19.07 Å³ per atom, 4.04 g/cm³", "Neighbours: Ba has 9 H at 2.63 to 3.04 Å. H1 has 4 Ba (1 at 2.63, 2 at 2.64 and 1 at 2.67 Å). H2 has 5 Ba (1 at 2.81, 2 at 2.93 and 2 at 3.04 Å).", "Formation energy: −0.658 eV per atom, from bcc Ba (space group Im-3m) and H₂ molecules.", "Magnetism: no moments survive from a start with parallel spins.", "Band gap (LAK): 3.54 eV, indirect, from a point near k = (0.25, 0, 0) to a point near k = (0.41, 0.35, 0.04). The least direct gap is 4.03 eV, at a point near k = (0.39, 0.34, 0.03). Here k is in the reciprocal axes of the conventional cell."]}, "run_times": {"this_calculation": ["VASP, LAK single point, 2 runs (12 atoms): 1.7 min (24 k-points, spin-polarised, light settings) and 2.2 min (90 k-points) on 4 vCPUs (AMD EPYC).", "The learned potential PET-OMat, finite-difference Hessian to precondition DFT's relaxation (12 atoms): 11 s on 4 vCPUs (AMD EPYC).", "VASP, LAK relaxation (12 atoms, 24 k-points, 3 steps): 3.0 min on 4 vCPUs (AMD EPYC).", "VASP, LAK single point with band energies (12 atoms, 54 k-points, bands at 130 k-points): 9.0 min on 4 vCPUs (AMD EPYC).", "Together these used 64 vCPU-minutes."]}}